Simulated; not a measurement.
{"material": "amorphous Ge₃₉Sb₂₈Te₃₃", "family": "selector and phase-change alloys", "design": {"base": "Te", "second": "Ge", "second_percent": 39, "third": "Sb", "third_percent": 28, "fourth": null, "fourth_percent": 0}, "nominal_atomic_percent": {"Ge": 39.0, "Sb": 28.0, "Te": 33.0}, "method": "One cell of this glass, which learned potentials quenched from the melt and DFT then relaxed. One cell's values scatter about the glass's. The melts were cooled under a load, which was chosen to bring six trial glasses near their measured densities. So fast a quench leaves more disorder than a real glass has, and the composition may really crystallise or unmix. The cells were relaxed in r²SCAN+rVV10 at one k-point, without spin, first by VASP and then more tightly by our DFT code, which moved this cell's atoms by up to 0.03 Å. The density, the neighbours, the spectrum and HSE06's levels are our DFT code's, of the cells as it left them. The moduli, the formation energy and any dielectric constant are VASP's, of the cells as VASP had left them. A cell counts as relaxed if no force is over 0.15 eV/Å. A learned potential proposes how the ions follow a strain or a field, and directions in which it slides are pinned. That can leave one cell's modulus a fifth too high. The moduli are Voigt's averages, an upper bound. Neighbours are counted within 0.4 Å of the sum of their covalent radii but not across four-membered rings, and their means are over the atoms. The mean bond length averages each kind of bond's median. The formation energy is from the elements' crystals and molecules, whose runs had their own cutoff and k-meshes, with no correction. The electrons' responses are plain r²SCAN's. The spectrum is our DFT code's, of independent electrons on a 2×2×2 mesh, with the empty bands raised by HSE06's shift. Tauc's line is fitted where α is 100,000 to 400,000 per cm. The index is at 1550 nm, from that spectrum alone. The index leaves out the defects' absorption, below the Tauc gap or under 0.25 eV in r²SCAN. A nearly gapless cell's index can be a fifth from the others'. In plain r²SCAN this cell's gap is 0.31 eV at Γ, but 0.03 eV on the spectrum's mesh, so a gap at Γ overstates its band gap.", "check_against_measurements": {"summary": "Against measurements on chalcogenide films and glasses, this method's mean error, and its root-mean-square error in a change, were: density 3% low and 4% (32 cases, and 1 with no value); Young's modulus 14% low and 20% (32 cases); index 7% high and 11% (18 cases); dielectric constant κ 4% high and 24% (8 cases, and 2 with no value); Tauc gap 22% low and 29% (27 cases). Over amorphous materials of all sorts, they were 1% high and 2% for 50 bond lengths, and 1% high and 13% for 53 coordination numbers. Between like materials the Tauc gap did no better than predicting no change. There were too few cases to judge dielectric constant κ. No formation energy or thermal conductivity was compared. The check didn't have our DFT code's relaxation, spectra and levels, so the errors with those are untested.", "properties": {"density": {"bar": "met", "least_change_taken_as_resolved": "10%"}, "Young's modulus": {"bar": "missed, with an error in a change of 20%, against a bar of 13% and 44% for predicting no change", "least_change_taken_as_resolved": "22%"}, "refractive index": {"bar": "missed, with an error in a change of 11%, against a bar of 3.5% and 22% for predicting no change", "least_change_taken_as_resolved": "13%"}, "mean bond length": {"bar": "missed, with an error in a change of 2.7% among films, against a bar of 2% and 22% for predicting no change", "least_change_taken_as_resolved": "4%"}, "mean coordination number": {"bar": "missed, with an error in a change of 13% (15% among films), against a bar of 10% and 69% for predicting no change", "least_change_taken_as_resolved": "17%"}}, "failed": {"Tauc gap, between like materials": "an error in a change of 29%, against a bar of 9% and 24% for predicting no change"}}, "atoms_in_the_cell": {"Ge": 39, "Sb": 28, "Te": 33}, "density_g_per_cm3": 5.765, "youngs_modulus_gpa": null, "mean_coordination": 3.1, "mean_bond_length_angstrom": 2.708, "formation_energy_ev_per_atom": 0.1, "refractive_index": 5.278, "bulk_modulus_gpa": null, "shear_modulus_gpa": null, "hse06_gap_between_levels_at_gamma_ev": 0.451, "failures": ["It gave no response to a field. As VASP had left it, its gap in r²SCAN is under 0.25 eV, which is too narrow for a finite field."], "structure_from_the_learned_potential": {"cubic_cell_side_angstrom": 14.406, "positions_angstrom": {"Ge": [[7.935, 13.029, 9.279], [9.251, 1.745, 6.851], [1.28, 5.669, 4.77], [4.776, 7.374, 3.853], [14.024, 11.215, 0.738], [8.778, 4.117, 6.133], [5.308, 5.049, 4.46], [14.23, 9.49, 5.026], [9.296, 9.04, 13.955], [8.645, 7.043, 2.424], [4.376, 0.618, 13.504], [7.973, 11.002, 5.472], [4.035, 0.803, 1.599], [6.776, 10.679, 2.25], [4.523, 13.086, 11.826], [3.074, 4.157, 4.04], [3.319, 12.888, 2.337], [6.471, 8.209, 2.308], [8.874, 14.357, 5.21], [6.875, 12.132, 11.32], [5.517, 1.676, 8.981], [0.297, 13.337, 6.523], [6.302, 14.216, 5.264], [6.354, 4.324, 6.552], [10.029, 11.857, 8.784], [0.44, 2.271, 10.205], [7.95, 1.126, 8.928], [10.038, 5.609, 7.669], [12.118, 6.67, 6.945], [11.735, 4.399, 13.258], [10.897, 4.236, 9.531], [10.411, 9.741, 11.727], [4.253, 9.993, 14.129], [6.586, 3.783, 2.793], [5.408, 2.886, 11.145], [5.349, 2.052, 6.585], [10.225, 9.423, 9.245], [12.356, 2.207, 9.518], [11.076, 2.948, 2.327]], "Sb": [[14.373, 9.083, 9.672], [1.758, 6.992, 7.032], [14.4, 7.445, 3.266], [12.944, 10.749, 11.684], [5.432, 7.473, 14.34], [11.187, 6.169, 11.33], [10.508, 8.765, 3.303], [3.151, 7.095, 1.706], [14.025, 14.372, 3.07], [13.835, 3.79, 5.145], [0.414, 5.759, 0.476], [5.464, 6.042, 8.388], [2.794, 2.806, 6.379], [9.043, 4.546, 3.442], [12.989, 0.517, 13.295], [6.271, 5.398, 11.072], [14.051, 6.456, 10.902], [2.306, 10.497, 5.138], [4.021, 9.009, 10.181], [2.878, 4.799, 8.517], [12.441, 9.234, 7.585], [1.458, 0.876, 8.072], [12.445, 12.77, 9.622], [2.798, 3.261, 1.506], [12.095, 6.061, 4.374], [8.415, 7.566, 8.547], [11.908, 5.813, 1.045], [4.108, 8.507, 6.161]], "Te": [[8.67, 3.165, 10.547], [10.207, 2.475, 14.204], [2.783, 10.972, 12.095], [11.804, 8.732, 0.708], [0.923, 13.794, 0.624], [6.786, 1.219, 12.68], [8.279, 8.28, 5.832], [9.273, 11.312, 2.518], [6.477, 1.158, 2.615], [6.358, 12.149, 7.42], [3.562, 6.599, 11.57], [0.576, 14.185, 11.337], [6.631, 9.493, 11.136], [5.3, 11.909, 4.057], [14.233, 2.876, 2.357], [10.32, 12.206, 6.167], [13.16, 11.353, 3.417], [2.08, 14.24, 4.505], [3.893, 14.018, 9.31], [5.529, 4.368, 0.514], [9.184, 12.061, 12.619], [14.197, 3.603, 12.9], [10.296, 0.399, 3.043], [11.025, 0.399, 11.019], [3.099, 2.603, 12.291], [11.818, 1.298, 7.128], [5.8, 12.066, 0.233], [11.775, 12.613, 0.067], [0.384, 8.043, 13.231], [13.724, 4.979, 8.106], [8.917, 6.297, 14.333], [2.569, 9.868, 1.792], [1.734, 11.428, 7.74]]}}, "structure_relaxed_by_dft": {"cubic_cell_side_angstrom": 14.44, "positions_angstrom": {"Ge": [[8.057, 13.19, 9.203], [9.347, 1.749, 6.776], [1.352, 5.785, 4.79], [4.917, 7.413, 3.882], [14.137, 11.368, 0.882], [8.8, 4.081, 6.046], [5.409, 5.062, 4.382], [14.334, 9.528, 5.144], [9.358, 9.099, 13.996], [8.655, 7.089, 2.326], [4.291, 0.644, 13.613], [8.066, 10.966, 5.415], [3.944, 1.012, 1.722], [6.877, 10.828, 2.29], [4.635, 13.087, 11.991], [3.147, 4.271, 4.056], [3.21, 13.074, 2.335], [6.523, 8.341, 2.301], [9.001, 14.359, 5.159], [6.915, 12.183, 11.17], [5.503, 1.535, 8.873], [0.453, 13.389, 6.903], [6.434, 14.265, 5.298], [6.38, 4.075, 6.412], [10.054, 11.849, 8.734], [0.482, 2.184, 10.385], [7.978, 1.227, 8.816], [9.964, 5.592, 7.669], [12.045, 6.669, 6.896], [11.568, 4.455, 13.226], [10.954, 4.194, 9.462], [10.353, 9.783, 11.714], [4.209, 10.119, 14.304], [6.68, 3.873, 2.634], [5.298, 2.759, 11.021], [5.121, 1.912, 6.456], [10.204, 9.406, 9.236], [12.395, 2.163, 9.622], [11.106, 2.996, 2.16]], "Sb": [[14.244, 9.089, 9.651], [1.916, 6.994, 7.085], [14.404, 7.528, 3.317], [12.911, 10.76, 11.674], [5.333, 7.614, 14.381], [11.051, 6.158, 11.262], [10.603, 8.711, 3.253], [3.146, 7.173, 1.859], [14.061, 0.137, 3.594], [13.987, 3.823, 5.289], [0.332, 5.758, 0.418], [5.523, 5.754, 8.255], [2.537, 2.72, 6.186], [9.132, 4.585, 3.388], [12.841, 0.417, 13.375], [6.253, 5.252, 11.014], [13.935, 6.523, 10.92], [2.448, 10.473, 5.285], [3.858, 9.019, 10.213], [2.882, 4.602, 8.4], [12.361, 9.236, 7.48], [1.786, 0.793, 8.392], [12.449, 12.763, 9.612], [2.968, 3.599, 1.477], [12.154, 6.005, 4.347], [8.32, 7.547, 8.579], [11.946, 5.887, 0.942], [4.29, 8.46, 6.237]], "Te": [[8.699, 3.1, 10.534], [9.94, 2.637, 14.181], [2.796, 10.954, 12.145], [11.896, 8.755, 0.638], [0.679, 14.019, 1.011], [6.704, 1.153, 12.614], [8.372, 8.265, 5.836], [9.429, 11.318, 2.575], [6.454, 1.249, 2.565], [6.46, 12.283, 7.336], [3.576, 6.557, 11.588], [0.488, 14.112, 11.554], [6.565, 9.552, 10.914], [5.277, 12.091, 4.073], [14.437, 2.85, 2.617], [10.416, 12.183, 6.122], [13.281, 11.426, 3.534], [2.267, 14.132, 4.693], [4.094, 13.764, 9.415], [5.638, 4.439, 0.326], [9.086, 12.083, 12.608], [14.035, 3.585, 13.041], [10.342, 0.438, 2.964], [10.975, 0.308, 11.055], [3.019, 2.538, 12.268], [11.871, 1.246, 7.206], [5.89, 12.11, 0.202], [11.767, 12.511, 0.076], [0.448, 8.071, 13.257], [13.71, 5.109, 8.206], [8.833, 6.43, 14.216], [2.586, 10.048, 1.94], [1.845, 11.356, 7.905]]}}, "structure_as_vasp_had_left_it": {"cubic_cell_side_angstrom": 14.455, "positions_angstrom": {"Ge": [[8.074, 13.204, 9.213], [9.361, 1.747, 6.783], [1.353, 5.792, 4.8], [4.922, 7.421, 3.881], [14.156, 11.366, 0.883], [8.81, 4.082, 6.054], [5.416, 5.066, 4.382], [14.359, 9.539, 5.153], [9.362, 9.119, 14.013], [8.665, 7.096, 2.322], [4.285, 0.642, 13.626], [8.094, 10.989, 5.408], [3.945, 1.016, 1.726], [6.879, 10.839, 2.282], [4.635, 13.101, 11.995], [3.148, 4.273, 4.065], [3.205, 13.091, 2.345], [6.528, 8.347, 2.293], [9.027, 14.371, 5.157], [6.923, 12.193, 11.18], [5.508, 1.536, 8.874], [0.434, 13.39, 6.933], [6.451, 14.289, 5.29], [6.386, 4.078, 6.417], [10.077, 11.865, 8.74], [0.491, 2.195, 10.412], [7.987, 1.227, 8.825], [9.968, 5.605, 7.676], [12.057, 6.677, 6.904], [11.568, 4.458, 13.232], [10.957, 4.206, 9.473], [10.365, 9.792, 11.724], [4.208, 10.127, 14.309], [6.691, 3.876, 2.63], [5.298, 2.757, 11.027], [5.124, 1.911, 6.454], [10.221, 9.419, 9.241], [12.41, 2.18, 9.643], [11.126, 3.012, 2.148]], "Sb": [[14.278, 9.096, 9.666], [1.915, 7.005, 7.101], [14.422, 7.537, 3.315], [12.931, 10.769, 11.694], [5.335, 7.615, 14.382], [11.059, 6.179, 11.272], [10.616, 8.719, 3.263], [3.142, 7.181, 1.853], [14.061, 0.128, 3.613], [13.999, 3.824, 5.302], [0.324, 5.755, 0.432], [5.532, 5.765, 8.263], [2.53, 2.715, 6.193], [9.147, 4.59, 3.392], [12.85, 0.422, 13.402], [6.262, 5.252, 11.029], [13.953, 6.522, 10.935], [2.464, 10.492, 5.293], [3.856, 9.023, 10.218], [2.885, 4.603, 8.415], [12.39, 9.247, 7.488], [1.783, 0.786, 8.411], [12.473, 12.783, 9.629], [2.963, 3.608, 1.479], [12.16, 6.017, 4.347], [8.318, 7.57, 8.578], [11.943, 5.889, 0.942], [4.304, 8.466, 6.249]], "Te": [[8.702, 3.105, 10.549], [9.937, 2.639, 14.192], [2.786, 10.964, 12.149], [11.91, 8.769, 0.639], [0.672, 14.029, 1.022], [6.704, 1.147, 12.623], [8.386, 8.273, 5.822], [9.433, 11.334, 2.577], [6.468, 1.248, 2.554], [6.477, 12.307, 7.339], [3.573, 6.558, 11.6], [0.489, 14.127, 11.577], [6.568, 9.555, 10.93], [5.289, 12.104, 4.077], [14.448, 2.847, 2.624], [10.454, 12.195, 6.126], [13.295, 11.437, 3.54], [2.263, 14.14, 4.712], [4.1, 13.77, 9.41], [5.639, 4.445, 0.321], [9.093, 12.096, 12.628], [14.041, 3.582, 13.054], [10.384, 0.444, 2.968], [10.987, 0.313, 11.075], [3.018, 2.55, 12.284], [11.889, 1.249, 7.224], [5.883, 12.129, 0.198], [11.781, 12.51, 0.071], [0.446, 8.072, 13.277], [13.727, 5.113, 8.215], [8.839, 6.44, 14.22], [2.591, 10.061, 1.945], [1.851, 11.36, 7.925]]}}, "notes_on_the_results": {"why_null": "Values of youngs_modulus_gpa, bulk_modulus_gpa and shear_modulus_gpa that aren't known to be sound are left out."}, "run_times": ["melt and quench on a learned NEP in LAMMPS, and an anneal on PET-MAD-S 1.6, 6 runs (100 atoms): 803 to 1,290 s each on 4 vCPUs (AMD EPYC, Intel Xeon).", "r²SCAN+rVV10 relaxation in our DFT code, 6 runs (100 atoms): 60 to 140 s each on 8 vCPUs (AMD EPYC).", "r²SCAN optical spectrum and HSE06 levels in our DFT code, 6 runs (100 atoms): 111 to 237 s each on 16 vCPUs (AMD EPYC)."]}